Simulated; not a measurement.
{"formula": "Y2Zn15Al2", "space_group": "R-3m", "property": "relaxed structure and formation energy", "method": {"name": "r²SCAN", "program": "dft", "known_error": "On alloys and other crystals with few anions or none in our tests, it missed measured formation enthalpies by 0.05 eV per atom and volumes by 1.5% on average. Its competing phases and elements may have used any of our builds. Put on one zero, their energies agreed within 0.13 meV per atom in nine of ten, but about one magnetic run in fifty ended in another state."}, "notes": ["A learned potential took the relaxation's first steps, and DFT finished it. No distortion of lower symmetry was looked for, except any that an order of spins or orbitals brings, so the crystal may be unstable against one.", "The hull is built from a list of measured and predicted phases of these elements, in the same method. Most of those were relaxed by a learned potential and then loosely by DFT, which in a few left the potential's cell as it was.", "In our tests the cohesive energies of 22 transition metals missed by 0.4 eV per atom on average, and a compound carries its elements' errors in proportion.", "The states at the Fermi level are averaged over about 0.1 eV.", "A label such as Zn1 counts that element's sites, in the structure's order.", "The formation energy is relative to hcp Y (ferromagnetic in r²SCAN, unlike the real metal; the moments lower that metal by about 40 meV per Y atom), hcp Zn and fcc Al.", "Our list of phases has no other structure of this formula, so none was compared."], "values": {"formation_energy_eV_per_atom": -0.28, "energy_above_hull_meV_per_atom": 2, "cohesive_energy_eV_per_atom": 2.25, "band_gap_eV": 0.0, "states_at_fermi_level_per_eV_per_atom": 0.17, "unenhanced_sommerfeld_coefficient_mJ_per_K2_per_mol_of_atoms": 0.41, "density_g_per_cm3": 6.79, "volume_Å3_per_atom": 15.61, "magnetic_order": "none", "dimensions_of_bonding": 3, "is_polar": false, "nearest_neighbours_Å": {"Zn–Zn": 2.52, "Al–Al": 2.59, "Y–Al": 3.07}, "neighbours": {"Y": "1 Al at 3.07 Å and 18 Zn at 3.13 to 3.39 Å", "Zn1": "8 Zn (4 at 2.55 and 4 at 2.61 Å), 2 Al at 2.71 Å and 2 Y at 3.39 Å [icosahedron]", "Zn2": "8 Zn at 2.55 to 2.70 Å, 2 Al at 2.96 Å and 2 Y at 3.13 Å", "Zn3": "8 Zn at 2.52 to 2.70 Å, 1 Al at 2.84 Å and 3 Y (1 at 3.17, 1 at 3.34 and 1 at 3.38 Å) [distorted icosahedron]", "Al": "1 Al at 2.59 Å, 12 Zn (3 at 2.71, 3 at 2.84 and 6 at 2.96 Å) and 1 Y at 3.07 Å"}, "lowest_mixture_of_other_formulas": [{"formula": "Y2Zn16Al", "space_group": "R3m", "share_of_atoms": 0.917, "formation_energy_eV_per_atom": -0.285, "structure_is_from": "Alexandria"}, {"formula": "YZn2Al2", "space_group": "I4/mmm", "share_of_atoms": 0.044, "formation_energy_eV_per_atom": -0.467, "structure_is_by_analogy": true}, {"formula": "Al", "share_of_atoms": 0.04}], "energy_above_that_mixture_meV_per_atom": 2}, "structure": {"cell": {"a": 8.904, "c": 12.961}, "sites": [["Y", "6c", 0, 0, 0.337], ["Zn", "9d", 0.5, 0, 0.5], ["Zn", "18f", 0.299, 0, 0], ["Zn", "18h", 0.1619, 0.8381, 0.487], ["Al", "6c", 0, 0, 0.1001]], "relaxed_in": "r²SCAN", "before_relaxation": {"source": "a calculated one from the Alexandria database", "space_group": "R-3m", "cell": {"a": 9.033, "c": 13.1}, "sites": [["Y", "6c", 0, 0, 0.3362], ["Zn", "9d", 0.5, 0, 0.5], ["Zn", "18f", 0.302, 0, 0], ["Zn", "18h", 0.1613, 0.8387, 0.4869], ["Al", "6c", 0, 0, 0.0997]]}}, "notes_on_the_results": {"notes": ["The relaxed crystal is itself among the listed phases, one from Alexandria.", "No lower state came from starting with parallel or opposed spins.", "Its electrons could fill whole bands, but these overlap the next by at least 0.93 eV."]}, "run_times": {"relaxation_and_ground_state": ["The learned potential PET-MAD, first guess at the structure, which DFT may not use (19 atoms): 21 s on 4 vCPUs (AMD EPYC).", "r²SCAN single point, 3 runs (19 atoms): from 9 s (32 k-points, spin-polarised) to 13 s (128 k-points, light settings) on 4 vCPUs (AMD EPYC), summing to 35 s.", "r²SCAN single point, 9 runs: from 8 s (19 atoms, 112 k-points, spin-polarised, light settings) to 28 s (38 atoms, 64 k-points, spin-polarised, light settings) on 16 vCPUs (AMD EPYC), summing to 2.2 min.", "r²SCAN relaxation (19 atoms, 175 k-points, 5 steps): 14 s on 16 vCPUs (AMD EPYC).", "r²SCAN single point with band energies (19 atoms, 175 k-points, bands at 98 k-points): 18 s on 16 vCPUs (AMD EPYC).", "Together these used 47 vCPU-minutes."]}}